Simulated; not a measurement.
{"formula": "MgRu2O8", "space_group": "P1", "property": "Mössbauer parameters", "of": {"nucleus": "99Ru"}, "method": {"name": "r²SCAN+rVV10", "program": "dft", "known_error": "In our tests its isomer shifts missed 11 measured ones by 0.06 mm/s on average, of a range of 1.9."}, "notes": ["The parameters are for atoms at rest. Velocities are for the γ ray of 89.4 keV. The coupling is eQVzz, for the excited level's tabulated quadrupole moment Q of +231 mb (Stone, IAEA, INDC(NDS)-0833, 2021). A site's number counts its element's sites in the structure's order.", "The hyperfine field rests on the calculated magnetic order, leaves out its orbital and dipolar parts, which can be as large, and isn't given as a value. In our tests on two oxides, with parallel spins, it was 0.9 and 2.9 times the measured one.", "The isomer shift is against Ru metal, from the density at the nucleus by a straight line that is fitted to the measured shifts of 11 sites. Four of those are complex ions, which we calculated in salts of our own choice. We haven't compared this nucleus's calculated couplings with measured ones.", "The gradients are those of the magnetic state, whose order, uneven filling of the orbitals or slight distortion can give a site a gradient or an asymmetry that the structure's symmetry forbids.", "The gradient at Ru depends on how its open d shell is filled, which spin–orbit coupling, left out here, can change. In our tests on four salts of Fe with nearly degenerate d orbitals, the splittings were mostly 1.6 to 3 times too large.", "Where the asymmetry is near 1, the signs and Vzz's axis say little.", "The remaining notes are on the crystal's structure and ground state.", "Without a U, the gap in r²SCAN+rVV10 of a compound with moments on an open d shell can be several times too narrow.", "r²SCAN+rVV10 can choose the wrong magnetic order, or give one to a crystal that really has none."], "caution": "The crystal's structure or ground state is in some doubt; see the notes after the results.", "structure": {"cell": {"a": 5.471, "b": 5.574, "c": 6.873, "alpha": 70.9, "beta": 72.42, "gamma": 67.31}, "sites": [["Mg", "1a", 0, 0, 0], ["Ru", "1a", 0.3112, 0.2655, 0.4913], ["Ru", "1a", 0.6865, 0.6615, 0.0789], ["O", "1a", 0.0498, 0.2632, 0.7068], ["O", "1a", 0.2395, 0.1875, 0.3024], ["O", "1a", 0.3554, 0.5736, 0.4053], ["O", "1a", 0.3842, 0.8596, -0.0062], ["O", "1a", 0.5913, 1.0347, 0.5695], ["O", "1a", 0.7882, 0.7722, 0.2443], ["O", "1a", 0.773, 0.314, 0.1177], ["O", "1a", 0.9264, 0.7649, 0.8604]], "relaxed_in": "r²SCAN+rVV10", "starting_structure": "a calculated one from the Materials Project"}, "values": {"sites": {"Ru1": {"isomer_shift_mm_per_s": 0.94, "quadrupole_coupling_mm_per_s": 0.33, "Vzz_1e21_V_per_m2": 4.22, "asymmetry": 0.49, "Vzz_axis": "at 42° to its shortest bond (to O)", "contact_hyperfine_field_T": null}, "Ru2": {"isomer_shift_mm_per_s": 0.54, "quadrupole_coupling_mm_per_s": -0.17, "Vzz_1e21_V_per_m2": -2.24, "asymmetry": 0.9, "Vzz_axis": "at 79° to its shortest bond (to O)", "contact_hyperfine_field_T": null}}, "mean_isomer_shift_mm_per_s": 0.74}, "ground_state": {"method": "r²SCAN+rVV10", "program": "dft", "energy_above_hull_meV_per_atom": 245, "magnetic_order": "ferromagnetic", "kind_of_order_is_decided_in_this_method": false}, "notes_on_the_results": {"notes": ["At Ru1 the calculation gives a contact hyperfine field of −6.1 T, counted as positive along the crystal's net spin moment.", "At Ru2 the calculation gives a contact hyperfine field of −23.2 T, counted as positive along the crystal's net spin moment.", "By Löwdin's projections, Ru1's d orbitals hold 5.79 electrons, and dxy + dx²−y² − (dxz + dyz)/2 − dz² is +0.06, with z along the axis of Vzz; Ru2's d orbitals hold 5.90 electrons, and dxy + dx²−y² − (dxz + dyz)/2 − dz² is +0.05, with z along the axis of Vzz. These counts move charge from anions to cations, so they compare only between sites with like neighbours, and to about 0.03 electron. A positive imbalance makes Vzz more positive, but uneven p orbitals, which aren't counted, often outweigh it.", "The remaining notes are on the crystal's structure and ground state.", "The crystal's relaxation moved far from the starting structure.", "The crystal's strongest bonds, judged by their lengths, formed layers before its relaxation, and now form a three-dimensional network.", "Started from a learned potential's guess instead, DFT relaxes the crystal into another form, with space group P1 and 13.56 Å³ per atom, which is 43 meV per atom lower.", "Another structure of this formula, one from the Materials Project in space group C2/m, lies 84 meV per atom below the crystal.", "The ground state leaves out spin–orbit coupling, which is strong on Ru, and can change or remove the moments, and with them the order and any gap."]}, "run_times": {"this_property": ["r²SCAN+rVV10 single point with electric field gradients (11 atoms, 224 k-points, spin-polarised): 33 s on 16 vCPUs (AMD EPYC).", "r²SCAN+rVV10 single point (11 atoms, 224 k-points, spin-polarised): 46 s on 16 vCPUs (AMD EPYC).", "Together these used 21 vCPU-minutes."]}}